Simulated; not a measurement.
{"material": "ZnO with Cd on 25% of the cation sites, as a (0001) film at +3% biaxial strain", "wanted": "its permittivity, stiffness and piezoelectric constants", "series": ["ZnO with 12 X on cation sites, in a cell of 48 formula units, as a film at +3% strain: the element X changes", "ZnO with n Cd on cation sites, in a cell of 48 formula units, as a film at +3% strain: the number n changes", "ZnO with 12 Cd on cation sites, in a cell of 48 formula units, as a film: the strain changes"], "method": "Plane-wave PAW DFT in our DFT code, at 0 K, in a neutral periodic cell of 48 formula units, Zn36Cd12O48, with a smooth cutoff centred at 570 eV (510 in HSE06). Structures were searched with the learned potential PET-MAD, and relaxed on the forces of r²SCAN+rVV10. The cations are in one fixed quasi-random arrangement. The film is a bulk cell with no surfaces, whose plane is held at this strain from the same composition's stress-free wurtzite phase (positive is tensile). Its height is free. Values in r²SCAN, PBEsol and LDA are each relaxed again in that functional, on its own lattice. Gaps are between the last filled and the first empty level on four k-points that include Γ, after a search for lower electronic states, and HSE06's are on the r²SCAN+rVV10 structures. Optical permittivities and Born charges are by perturbation theory, on k-points that our DFT code refines. The ions' harmonic response, the stiffness and the Berry phases are by finite differences on a shifted 2×2×2 k-mesh.", "definitions": "Permittivities are relative and at fixed strain, stiffnesses are at fixed field, and piezoelectric constants are the proper ones. All are those of one domain, with no part from moving walls, hopping defects or a change of phase. Axis 3 is c, from a cation to the anion that it bonds along c, and the tensors are averaged about it. d33f = e33/C33 and e31f = e31 − e33·C13/C33 are a clamped film's, kt² = e33²/(e33² + ε₀·ε33·C33), and the sound speed is the longitudinal one at open circuit. Stiffnesses are the slopes of the stress in the strained state, and C13 is that of σ3. The effective polar frequency is that at which one vibration with all the Born charges' strength would give the ions' part of the permittivity. The shifts are means along axis 3, for a field or a strain along it, and linearity is tested only there. Coordinations are Hoppe's effective ones.", "known_errors": ["Mean errors of r²SCAN+rVV10 against measurements at room temperature, with marks that were set beforehand: undoped wurtzites' stiffness, 5% on 15 values (mark 10%); undoped wurtzites' piezoelectric constants, 17% on 6 values (mark 20%); undoped wurtzites' static permittivity, 8% on 5 values (mark 15%); d33 in wurtzite alloys other than AlScN, 57% on 4 values (mark 30%), which misses; their gain in d33, 37% on 6 changes with doping (mark 50%); wurtzites' optical permittivity, 12% on 11 values (mark 10%) and 37% on 5 changes with doping (mark 50%), which misses.", "For ZnO and its alloys alone, the sizes were off by these amounts: static permittivity +12 to +18% (2 values); constants e +9 to +43% (3 values); constants d +71 to +122% (2 values); stiffness −19 to +14% (5 values); optical permittivity +13 to +20% (7 values).", "Most alloys' measured values are films' or resonators', and laboratories differ by up to about half, so that error may not all be the method's. Strained films, GaN's piezoelectric constants and hosts other than AlN, GaN and ZnO weren't checked against measurements.", "Against denser k-meshes, in three alloys, the semilocal permittivities, stiffnesses and e33 moved by 0.2% at most, and the shears' e by under 2%.", "In 8 polar cells VASP, along our DFT code's patterns of shifts, differed on average by 12.6% in the ions' part of ε33, 1.2% in e33 and 0.3% in C33.", "In 12 nitride alloys, the standard deviation between two or three quasi-random arrangements was 0 to 8% in e33, 1 to 12% in d33f and 0 to 5% in ε33."], "doubts": ["Some of these results are doubtful; see the notes after them."], "phases": {"wurtzite": {"static_permittivity_33": {"r²SCAN+rVV10": 11.71, "r²SCAN": 11.75, "PBEsol": 13.41, "LDA": 12.55}, "static_permittivity_11": {"r²SCAN+rVV10": 10.16, "r²SCAN": 10.32, "PBEsol": 12.46, "LDA": 11.62}, "optical_permittivity_33": {"r²SCAN+rVV10": 4.93, "r²SCAN": 4.87, "PBEsol": 6.3, "LDA": 6.0}, "optical_permittivity_11": {"r²SCAN+rVV10": 5.07, "r²SCAN": 4.98, "PBEsol": 6.7, "LDA": 6.4}, "e33_C_per_m2": {"r²SCAN+rVV10": 2.03, "r²SCAN": 1.94, "PBEsol": 1.88, "LDA": 1.97}, "e31_C_per_m2": {"r²SCAN+rVV10": -0.48, "r²SCAN": -0.43, "PBEsol": -0.41, "LDA": -0.47}, "e15_C_per_m2": {"r²SCAN+rVV10": -0.41, "r²SCAN": -0.38, "PBEsol": -0.4, "LDA": -0.43}, "d33f_pm_per_V": {"r²SCAN+rVV10": 15.86, "r²SCAN": 15.03, "PBEsol": 14.55, "LDA": 13.83}, "e31f_C_per_m2": {"r²SCAN+rVV10": -2.14, "r²SCAN": -1.92, "PBEsol": -1.8, "LDA": -1.97}, "thickness_coupling_kt2_percent": {"r²SCAN+rVV10": 23.7, "r²SCAN": 21.9, "PBEsol": 18.8, "LDA": 19.7}, "C33_GPa": {"r²SCAN+rVV10": 128, "r²SCAN": 129, "PBEsol": 130, "LDA": 142}, "C11_GPa": {"r²SCAN+rVV10": 182, "r²SCAN": 179, "PBEsol": 173, "LDA": 191}, "C12_GPa": {"r²SCAN+rVV10": 116, "r²SCAN": 108, "PBEsol": 103, "LDA": 118}, "C13_GPa": {"r²SCAN+rVV10": 104, "r²SCAN": 99, "PBEsol": 95, "LDA": 108}, "C44_GPa": {"r²SCAN+rVV10": 37, "r²SCAN": 38, "PBEsol": 35, "LDA": 36}, "sound_speed_along_c_km_per_s": {"r²SCAN+rVV10": 5.29, "r²SCAN": 5.28, "PBEsol": 5.17, "LDA": 5.35}, "gap_eV": {"r²SCAN+rVV10": 0.81, "r²SCAN": 0.86, "PBEsol": 0.37, "LDA": 0.42, "HSE06": 2.04}, "lattice_constants_A": {"r²SCAN+rVV10": [3.419, 5.089], "r²SCAN": [3.43, 5.117], "PBEsol": [3.42, 5.126], "LDA": [3.376, 5.059]}, "what_explains_them_in_r²SCAN+rVV10": {"c_over_a": 1.489, "mean_u": 0.4032, "least_and_most_buckling_of_a_column_A": [0.27, 0.57], "volume_per_cation_site_A3": 25.76, "density_g_per_cm3": 6.003, "by_element": {"Zn": {"coordination": 4.0, "bond_A": 1.992, "bader_charge_e": 1.29, "born_charge_11_33_e": [2.18, 2.13], "shift_against_O_pm_per_MV_per_cm": 0.4, "shift_against_O_pm_per_percent_of_strain": 1.64}, "Cd": {"coordination": 4.1, "bond_A": 2.202, "bader_charge_e": 1.22, "born_charge_11_33_e": [2.24, 2.28], "shift_against_O_pm_per_MV_per_cm": 0.58, "shift_against_O_pm_per_percent_of_strain": 2.59}, "O": {"coordination": 3.8, "bond_A": 2.024, "bader_charge_e": -1.27, "born_charge_11_33_e": [-2.2, -2.17]}}, "mean_stress_in_the_plane_GPa": 4.7, "effective_polar_frequency_11_33_per_cm": [371, 318], "ions'_part_of_the_permittivity_33": {"linear": 6.78, "between fields of ±1 MV/cm": 6.78}, "with_the_ions_clamped": {"e33_C_per_m2": -0.53, "C33_GPa": 241}, "ions'_part_of_e33_C_per_m2": {"linear": 2.56, "between strains of ±0.5%": 2.56}}}}, "changes": {"from": "ZnO with Cd on 25% of the cation sites, as a (0001) film at 0% biaxial strain", "the wurtzite phase's static permittivity along c": {"r²SCAN+rVV10": 1.14, "r²SCAN": 1.08, "PBEsol": 0.78, "LDA": 0.75, "methods_agree_on_the_sign": "yes"}, "the wurtzite phase's e33, in C/m²": {"r²SCAN+rVV10": 0.57, "r²SCAN": 0.55, "PBEsol": 0.52, "LDA": 0.53, "methods_agree_on_the_sign": "yes"}, "the wurtzite phase's d33 with its plane clamped, in pm/V": {"r²SCAN+rVV10": 7.97, "r²SCAN": 7.47, "PBEsol": 7.09, "LDA": 6.64, "methods_agree_on_the_sign": "yes"}, "the wurtzite phase's thickness coupling kt², in %": {"r²SCAN+rVV10": 12.8, "r²SCAN": 11.9, "PBEsol": 10.5, "LDA": 10.7, "methods_agree_on_the_sign": "yes"}, "the wurtzite phase's C33, in GPa": {"r²SCAN+rVV10": -56, "r²SCAN": -55, "PBEsol": -52, "LDA": -58, "methods_agree_on_the_sign": "yes"}}, "r²SCAN+rVV10_structure_of_the_wurtzite_phase": {"cell_A": [[10.257, 0.0, 0.0], [0.0, 11.844, 0.0], [0.0, 0.0, 10.179]], "fractional_positions": {"Zn": "0.9969 0.0060 0.0014; 0.1579 0.2525 0.0047; 0.9990 0.1636 0.2524; 0.1604 0.4122 0.2462; 0.9922 0.0033 0.5020; 0.1530 0.2535 0.5000; 0.9937 0.1673 0.7528; 0.1550 0.4148 0.7570; 0.9986 0.4984 0.9982; 0.0011 0.6697 0.2565; 0.1569 0.9209 0.2559; 0.9945 0.5001 0.5057; 0.1559 0.7530 0.5037; 0.9903 0.6634 0.7450; 0.1566 0.9200 0.7462; 0.3277 0.1741 0.2599; 0.5036 0.4091 0.2567; 0.5091 0.2473 0.4947; 0.3308 0.4941 0.0072; 0.5046 0.7454 0.9957; 0.5058 0.9227 0.2576; 0.5097 0.7508 0.5054; 0.5060 0.9144 0.7444; 0.8376 0.2502 0.9994; 0.6712 0.1615 0.2590; 0.6755 0.9983 0.5041; 0.8347 0.2499 0.5047; 0.6770 0.1625 0.7438; 0.8377 0.4150 0.7545; 0.6688 0.5026 0.9960; 0.8380 0.7495 0.9997; 0.8391 0.9191 0.2547; 0.6766 0.5024 0.5068; 0.8344 0.7511 0.5020; 0.6778 0.6706 0.7548; 0.8399 0.9152 0.7474", "Cd": "0.1562 0.7493 0.9911; 0.3330 0.9986 0.0079; 0.5051 0.2538 0.0035; 0.3325 0.9978 0.4867; 0.3261 0.1654 0.7380; 0.5049 0.4173 0.7387; 0.3326 0.6686 0.2449; 0.3272 0.4962 0.4851; 0.3319 0.6701 0.7436; 0.6741 0.9949 0.9956; 0.8385 0.4134 0.2452; 0.6706 0.6701 0.2437", "O": "0.9986 0.0031 0.1977; 0.1614 0.2476 0.2020; 0.9947 0.1653 0.4481; 0.1429 0.4114 0.4399; 0.9961 0.0064 0.6969; 0.1451 0.2568 0.6950; 0.9990 0.1687 0.9491; 0.1639 0.4164 0.9550; 0.0138 0.5112 0.1929; 0.1535 0.7612 0.2083; 0.9961 0.6635 0.4528; 0.1449 0.9129 0.4503; 0.9972 0.4999 0.7014; 0.1457 0.7564 0.7012; 0.9824 0.6542 0.9390; 0.1516 0.9268 0.9402; 0.3311 0.0041 0.2314; 0.5023 0.2426 0.2230; 0.3286 0.1862 0.4578; 0.5193 0.4133 0.4547; 0.3326 0.9809 0.7045; 0.5161 0.2379 0.6901; 0.3192 0.1768 0.9558; 0.5001 0.4323 0.9546; 0.3338 0.4824 0.2092; 0.5006 0.7695 0.1894; 0.3328 0.6846 0.4681; 0.5199 0.9111 0.4519; 0.3139 0.4900 0.7010; 0.5189 0.7516 0.7002; 0.3422 0.6577 0.9672; 0.4998 0.9034 0.9384; 0.6716 0.9993 0.2127; 0.8332 0.2335 0.1946; 0.6742 0.1626 0.4548; 0.8339 0.4140 0.4616; 0.6732 0.9971 0.7023; 0.8350 0.2528 0.7002; 0.6819 0.1717 0.9381; 0.8335 0.4150 0.9544; 0.6542 0.4922 0.1908; 0.8503 0.7601 0.1949; 0.6713 0.6652 0.4602; 0.8352 0.9142 0.4506; 0.6870 0.5096 0.7029; 0.8351 0.7538 0.6967; 0.6725 0.6678 0.9539; 0.8528 0.9075 0.9416"}}, "notes_on_the_results": {"doubts": ["In PBEsol and LDA the wurtzite phase's gap is under 0.6 eV, where a functional's error in the gap can weigh heavily on the responses."]}, "run_times": ["one phase's search with PET-MAD, and its r²SCAN+rVV10 relaxations in our DFT code, 2 runs (96 atoms): 112 to 155 s each on 4 vCPUs (AMD EPYC).", "one phase's r²SCAN+rVV10 relaxations in our DFT code as a clamped film, with starts and steps from PET-MAD (96 atoms): 118 s on 8 vCPUs (AMD EPYC).", "r²SCAN+rVV10 relaxations and responses to fields and strains, for 1 phase, in our DFT code (96 atoms): 126 s on one H100.", "the phases relaxed again in r²SCAN, in our DFT code, with steps from PET-MAD (96 atoms): 101 s on 8 vCPUs (AMD EPYC).", "r²SCAN relaxations and responses to fields and strains, for 1 phase, in our DFT code (96 atoms): 88 s on one H100.", "the phases relaxed again in PBEsol, in our DFT code, with steps from PET-MAD (96 atoms): 76 s on 8 vCPUs (Intel Xeon).", "PBEsol relaxations and responses to fields and strains, for 1 phase, in our DFT code (96 atoms): 77 s on one H100.", "the phases relaxed again in LDA, in our DFT code, with steps from PET-MAD (96 atoms): 394 s on 8 vCPUs (Intel Xeon).", "LDA relaxations and responses to fields and strains, for 1 phase, in our DFT code (96 atoms): 69 s on one H100.", "HSE06 single points in our DFT code, with a search for lower electronic states (96 atoms): 31 s on one H100."]}